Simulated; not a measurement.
{"property": "segregation of a dopant, solute or vacancy to a planar fault", "host": "Ti", "host_structure": "hcp", "fault": "I2 stacking fault on (0 0 0 1)", "guest": "Au on a site of Ti", "series": ["Guests on sites of Ti at the I2 stacking fault on (0 0 0 1) in hcp Ti"], "definition": "A segregation energy is that of the cell with the guest at a site, less that with it at the reference, 10.5 Å from the fault's middle. A negative one means that the fault binds the guest.", "method": "r²SCAN, with plane waves and PAW, in a fixed periodic cell of 120 sites, in which the faults lie 23 Å apart and the guest 10.2 Å from its images. The learned potential PET-MAD, which knows no charge, relaxed 15 starts, with the guest or its neighbours pushed off each site. r²SCAN relaxed every atom, from each ideal site, keeping each start's symmetry. The plane waves faded out smoothly about a cutoff of 420 eV, with Gaussian smearing of 0.2 eV, and energies are taken to zero width. It was relaxed on 3×3×1 k-points, and its energy is on 6×6×2. The DFT code's search for lower electronic states ran on each final structure, on the coarser mesh, and included magnetic ones. PBEsol and RPBE repeated the main sites as single points on r²SCAN's structures, at 330 and 330 eV. The structures were scaled by 0.989 for PBEsol and 1.011 for RPBE, which brings the pure host to that functional's own volume. There is no spin–orbit coupling, and no vibration or temperature. Neighbours are listed out to 3.51 Å, or to 1.22 times the nearest one's distance if that is more.", "known_errors": "No segregation energy has been checked directly. The changes that they imply in an intrinsic fault's energy missed their check against four measured alloys of Cu and Ag, with 5 to 10% of solute: all fell, as measured, but the median error was 75% (8 mJ/m²), and the three of Cu fell too far. Wider or longer cells, or denser k-meshes, moved the energies of ten substitutional solutes in nonmagnetic elemental metals by 0.005 eV (5%) on average, and at most by 0.02. Larger cells weren't tried in compounds. A search with three times the starts and no symmetry changed one of 13 cases drawn at random, none of them an interstitial, by over 0.01 eV. That was Ni in TiN, by 0.06, which can leave its site in several directions. A metal's expansion is an estimate, corrected by the finer mesh's stress and a guessed stiffness, and can differ by 0.05 Å from its relaxed structure's.", "doubts": ["Some of these results are doubtful; see the notes after them."], "segregation_energy_on_the_site_nearest_the_fault's_middle_eV": {"r2SCAN": -0.325, "PBEsol": -0.246, "RPBE": -0.268}, "agreement": "The methods agree on the sign. They span 0.079, or 28% of their mean size.", "sites": [{"height_ang": -1.17, "segregation_energy_eV": {"r2SCAN": -0.325, "PBEsol": -0.246, "RPBE": -0.268}, "r2SCAN": {"without_the_guest": {"stacking": "cubic", "neighbours_ang": "3 Ti at 2.888, 3 Ti at 2.895, 6 Ti at 2.936"}, "neighbours_ang": "3 Ti at 2.902, 3 Ti at 2.924, 6 Ti at 2.957", "move_off_the_site_ang": 0.04, "moment_muB": -0.0, "segregation_on_the_coarser_mesh_eV": -0.298}}, {"height_ang": -3.51, "segregation_energy_eV": {"r2SCAN": -0.263, "PBEsol": -0.239, "RPBE": -0.215}, "r2SCAN": {"without_the_guest": {"stacking": "hexagonal", "neighbours_ang": "3 Ti at 2.883, 3 Ti at 2.888, 6 Ti at 2.936"}, "neighbours_ang": "3 Ti at 2.863, 3 Ti at 2.893, 6 Ti at 2.952", "move_off_the_site_ang": 0.04, "segregation_on_the_coarser_mesh_eV": -0.25}}, {"height_ang": -5.84, "segregation_energy_eV": {"r2SCAN": -0.037}, "r2SCAN": {"without_the_guest": {"stacking": "hexagonal", "neighbours_ang": "3 Ti at 2.868, 3 Ti at 2.883, 6 Ti at 2.936"}, "neighbours_ang": "3 Ti at 2.870, 3 Ti at 2.877, 6 Ti at 2.944", "move_off_the_site_ang": 0.01, "segregation_on_the_coarser_mesh_eV": -0.042}}, {"height_ang": -8.16, "segregation_energy_eV": {"r2SCAN": 0.005}, "r2SCAN": {"without_the_guest": {"stacking": "hexagonal", "neighbours_ang": "3 Ti at 2.868, 3 Ti at 2.876, 6 Ti at 2.936"}, "neighbours_ang": "3 Ti at 2.870, 3 Ti at 2.875, 6 Ti at 2.941", "move_off_the_site_ang": 0.0, "segregation_on_the_coarser_mesh_eV": 0.004}}, {"height_ang": -10.48, "role": "the reference", "stands_at_eV": 0.0, "r2SCAN": {"without_the_guest": {"stacking": "hexagonal", "neighbours_ang": "3 Ti at 2.871, 3 Ti at 2.876, 6 Ti at 2.936"}, "neighbours_ang": "6 Ti at 2.873, 6 Ti at 2.939", "move_off_the_site_ang": 0.01}}], "change_in_the_fault's_energy_for_each_percent_of_those_sites_mJ_per_m2": {"about": "It's an estimate for dilute guests spread at random, with no segregation. One part sums the energies on the 6 atomic planes of Ti nearest the fault, and is uncertain by about 0.6, from the reference alone. The other is from the fault's own stress, as each per cent changes the lattice by −0.035%, taken as alike along all axes.", "r2SCAN": -27.1, "its_parts": {"from_the_sites": -26.8, "from_the_lattice": -0.3}}, "relaxation_volume_at_the_reference_from_the_cell's_pressure_r2SCAN_ang3": -1.8, "clean_fault_r2SCAN": {"energy_mJ_per_m2": 343, "expansion_along_the_normal_ang": 0.08, "volume_for_each_site_ang3": 17.38}, "perfect_crystal_r2SCAN": {"space_group": "P6_3/mmc (194)", "unstrained_cell_to_which_the_indices_refer": {"a_ang": 2.936, "b_ang": 2.936, "c_ang": 4.639, "alpha": 90.0, "beta": 90.0, "gamma": 120.0}, "bulk_modulus_at_fixed_shape_and_sites_GPa": 117}, "structures_r2SCAN": {"about": "The atoms are those nearest the guest, in Å from it, with z along the fault's normal.", "cell_ang": [[8.808, -5.085, 0.0], [0.0, 10.17, 0.0], [-1.468, -0.848, 23.278]], "at_a_height_of_-1.17_ang": ["Au 0.000 0.000 0.000", "Ti 1.487 0.859 2.340", "Ti 0.001 -1.713 2.342", "Ti -1.483 0.857 2.342", "Ti -1.442 -0.832 -2.404", "Ti 1.440 -0.832 -2.405", "Ti 0.000 1.664 -2.405", "Ti 1.484 2.557 -0.058", "Ti 2.956 0.006 -0.058", "Ti -1.473 -2.564 -0.059", "Ti -2.957 0.007 -0.059", "Ti 1.472 -2.565 -0.059", "Ti -1.485 2.558 -0.059", "Ti -2.987 -1.724 2.345", "Ti 2.989 -1.724 2.345", "Ti 0.002 3.451 2.345", "Ti 2.979 1.720 -2.416", "Ti -0.001 -3.440 -2.415", "Ti -2.980 1.720 -2.415", "Ti -0.001 0.000 -4.677", "Ti -1.467 -0.847 4.609", "Ti 1.468 -0.845 4.609", "Ti 0.002 1.694 4.609", "Ti -1.470 -4.194 2.293", "Ti -4.368 0.824 2.293", "Ti 1.474 -4.194 2.293", "Ti -2.895 3.374 2.293", "Ti 4.386 -0.853 -2.366", "Ti 1.454 4.225 -2.366", "Ti 2.931 -3.373 -2.366"], "at_the_reference": ["Au 0.000 0.000 0.000", "Ti -1.463 -0.845 2.324", "Ti 1.463 -0.844 2.323", "Ti 0.001 1.689 2.323", "Ti -1.461 -0.844 -2.327", "Ti 1.461 -0.844 -2.326", "Ti 0.000 1.687 -2.326", "Ti -1.416 -2.575 -0.006", "Ti -2.938 0.061 -0.006", "Ti 1.521 2.515 -0.006", "Ti 2.938 0.060 -0.006", "Ti 1.417 -2.576 -0.006", "Ti -1.522 2.515 -0.006", "Ti 0.000 -3.432 2.347", "Ti -2.972 1.716 2.347", "Ti 2.973 1.717 2.347", "Ti 2.973 1.716 -2.353", "Ti 0.000 -3.433 -2.353", "Ti -2.973 1.717 -2.353", "Ti 0.000 0.000 4.568", "Ti 0.001 0.001 -4.582", "Ti -4.387 -0.830 2.317", "Ti -2.913 -3.385 2.317", "Ti 2.913 -3.385 2.317", "Ti -1.475 4.215 2.317", "Ti 2.913 -3.384 -2.322", "Ti 4.388 -0.831 -2.322", "Ti -1.474 4.215 -2.322", "Ti 1.474 4.215 -2.322", "Ti -4.364 -2.520 -0.006"]}, "notes_on_the_results": {"doubts": ["r²SCAN gave the host's atoms moments of up to 0.35 μB, though it isn't a magnet. It tends to overstate metals' magnetism."]}, "run_times": ["r²SCAN relaxation of the perfect crystal, in the DFT code (2 atoms): 17 s on 8 vCPUs (AMD EPYC).", "r²SCAN relaxation of a fault, with single points of it and of the perfect crystal, in the DFT code (10 atoms): 127 s on 16 vCPUs (AMD EPYC).", "a search of a guest's sites and forms on the learned potential PET-MAD (120 atoms): 39 s on 16 vCPUs (AMD EPYC).", "r²SCAN runs of the wide cell without a guest, in the DFT code, 2 runs (120 atoms): 133 to 194 s each on 16 vCPUs (AMD EPYC).", "r²SCAN relaxation and single point of a guest at one site, in the DFT code, 5 runs (120 atoms): 769 to 9,154 s each on 32 vCPUs (AMD EPYC 9755, Intel Xeon).", "PBEsol search for the perfect crystal's volume, in the DFT code (2 atoms): 5 s on 8 vCPUs (AMD EPYC).", "PBEsol single points on r²SCAN's structures, in the DFT code, 3 runs (120 atoms): 1,085 to 1,428 s each on 16 vCPUs (Intel Xeon).", "RPBE search for the perfect crystal's volume, in the DFT code (2 atoms): 7 s on 8 vCPUs (AMD EPYC).", "RPBE single points on r²SCAN's structures, in the DFT code, 3 runs (120 atoms): 1,330 to 2,259 s each on 16 vCPUs (AMD EPYC 9755, Intel Xeon)."]}